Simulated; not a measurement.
{"series": "On HfF₄(100), one Hf atom takes 2 of an anionic ligand in exchange for the surface's halide", "what_changes": "the ligand", "about": "These values are gathered from the members' own records, and the series may have further members that aren't given here. A pair of members is compared in the methods that have both. The methods disagree on it if two put it in opposite orders, each by more than any stated margin, and it's otherwise too close to tell if one is within that margin. Signs are counted likewise. A percentage is null where the mean size is within the margin. Agreement between methods doesn't show that they're right.", "quantities": [{"quantity": "the energy to take up the last ligand from its acid, in eV", "methods_and_checks": ["A model of a step in thermal atomic layer etching. Materials and reagents are varied systematically, so this pair needn't be a known or workable etch. Each value is the energy of its equation's right side less the left, so a large positive one is a very unfavourable step. What isn't in square brackets is a gas. Each gas is the one written molecule, though some would condense or form dimers, as those of Al and Ga do strongly. Plane-wave PAW DFT, with no zero-point terms. Learned potentials proposed the structures, r²SCAN+rVV10 converged them, and any other method is a single point on those. RPBE has no dispersion term, so can put a state that dispersion binds, as it does a large adsorbed molecule, far too high. This sort missed our check against the temperatures at which chlorosilanes and TiCl₄ begin to etch fluoride powders, which tests only an order. Over 17 cases, the energy of an atom's whole removal from one flat face in r²SCAN+rVV10 put 28 of 38 like pairs (74%) in the measured order, where the mark was 75% and chance gives 50%. Those cases rest on seven slabs, and no other ligand or sort of surface was tested. With two or more ligands on the atom, one search alone can miss a far lower form. "], "members": [{"member": "Br", "note": "[Hf with 1 Br] + HBr → [Hf with 2 Br] + HF. By a learned potential, the surface with 2 Br on its Hf atom and 2 F fewer is metastable by about 0.2 eV.", "r²SCAN+rVV10": 0.4, "HSE06-D3(BJ)": 0.26, "rev-vdW-DF2": 0.47, "RPBE": 0.76, "ωB97M-V": 0.33}, {"member": "CF₃COO", "note": "[Hf with 1 CF₃COO] + CF₃COOH → [Hf with 2 CF₃COO] + HF.", "r²SCAN+rVV10": -0.33, "HSE06-D3(BJ)": -0.23, "rev-vdW-DF2": -0.09, "RPBE": 0.68, "ωB97M-V": -0.37}, {"member": "CH₃", "note": "[Hf with 1 CH₃] + CH₄ → [Hf with 2 CH₃] + HF. With 2 CH₃, a form with a ligand on a neighbouring atom may lie lower.", "r²SCAN+rVV10": 2.63, "HSE06-D3(BJ)": 2.48, "rev-vdW-DF2": 2.55, "RPBE": 2.7, "ωB97M-V": 2.52}, {"member": "CH₃COO", "note": "[Hf with 1 CH₃COO] + CH₃COOH → [Hf with 2 CH₃COO] + HF.", "r²SCAN+rVV10": -0.53, "HSE06-D3(BJ)": -0.49, "rev-vdW-DF2": -0.31, "RPBE": 0.44, "ωB97M-V": -0.6}, {"member": "Cl", "note": "[Hf with 1 Cl] + HCl → [Hf with 2 Cl] + HF.", "r²SCAN+rVV10": 0.36, "HSE06-D3(BJ)": 0.26, "rev-vdW-DF2": 0.4, "RPBE": 0.61, "ωB97M-V": 0.31}, {"member": "C₂H₅", "note": "[Hf with 1 C₂H₅] + C₂H₆ → [Hf with 2 C₂H₅] + HF. With 2 C₂H₅, a form with a ligand on a neighbouring atom may lie lower.", "r²SCAN+rVV10": 2.79, "HSE06-D3(BJ)": 2.7, "rev-vdW-DF2": 2.77, "ωB97M-V": 2.69}, {"member": "H", "note": "[Hf with 1 H] + H₂ → [Hf with 2 H] + HF. With 2 H, a form with a ligand on a neighbouring atom may lie lower. With 2 H, 1 H lies under the surface, and no way there was calculated. So that state's energy isn't that of binding on top.", "r²SCAN+rVV10": 2.27, "HSE06-D3(BJ)": 1.98, "rev-vdW-DF2": 2.07, "RPBE": 1.78, "ωB97M-V": 2.17}, {"member": "HCOO", "note": "[Hf with 1 HCOO] + HCOOH → [Hf with 2 HCOO] + HF.", "r²SCAN+rVV10": -0.31, "HSE06-D3(BJ)": -0.27, "rev-vdW-DF2": -0.1, "RPBE": 0.5, "ωB97M-V": -0.38}, {"member": "I", "note": "[Hf with 1 I] + HI → [Hf with 2 I] + HF.", "r²SCAN+rVV10": 0.46, "HSE06-D3(BJ)": 0.3, "rev-vdW-DF2": 0.59, "RPBE": 1.07, "ωB97M-V": 0.39}, {"member": "Me₂amd", "note": "[Hf with 1 Me₂amd] + H(Me₂amd) → [Hf with 2 Me₂amd] + HF. Me₂amd is N,N'-dimethylacetamidinate. By a learned potential, the surface with 2 Me₂amd on its Hf atom and 2 F fewer is metastable by about 0.4 eV.", "r²SCAN+rVV10": 0.04, "rev-vdW-DF2": 0.37, "ωB97M-V": 0.02}, {"member": "NH₂", "note": "[Hf with 1 NH₂] + NH₃ → [Hf with 2 NH₂] + HF.", "r²SCAN+rVV10": 0.83, "HSE06-D3(BJ)": 0.72, "rev-vdW-DF2": 0.79, "RPBE": 0.91, "ωB97M-V": 0.79}, {"member": "NMe₂", "note": "[Hf with 1 NMe₂] + HNMe₂ → [Hf with 2 NMe₂] + HF. NMe₂ is dimethylamide. By a learned potential, the surface with 2 NMe₂ on its Hf atom and 2 F fewer is metastable by about 0.3 eV.", "r²SCAN+rVV10": 0.99, "HSE06-D3(BJ)": 0.99, "rev-vdW-DF2": 1.0, "RPBE": 1.77, "ωB97M-V": 0.92}, {"member": "OCH₃", "note": "[Hf with 1 OCH₃] + CH₃OH → [Hf with 2 OCH₃] + HF.", "r²SCAN+rVV10": 0.24, "HSE06-D3(BJ)": 0.23, "rev-vdW-DF2": 0.22, "RPBE": 0.53, "ωB97M-V": 0.21}, {"member": "OH", "note": "[Hf with 1 OH] + H₂O → [Hf with 2 OH] + HF.", "r²SCAN+rVV10": 0.29, "HSE06-D3(BJ)": 0.25, "rev-vdW-DF2": 0.27, "RPBE": 0.37, "ωB97M-V": 0.24}, {"member": "OiPr", "note": "[Hf with 1 OiPr] + iPrOH → [Hf with 2 OiPr] + HF. OiPr is isopropoxide.", "r²SCAN+rVV10": 0.1, "HSE06-D3(BJ)": 0.1, "rev-vdW-DF2": 0.13, "RPBE": 0.91, "ωB97M-V": 0.06}, {"member": "SCH₃", "note": "[Hf with 1 SCH₃] + CH₃SH → [Hf with 2 SCH₃] + HF. By a learned potential, the surface with 2 SCH₃ on its Hf atom and 2 F fewer is metastable by about 0.3 eV.", "r²SCAN+rVV10": 0.7, "HSE06-D3(BJ)": 0.57, "rev-vdW-DF2": 0.75, "ωB97M-V": 0.68}, {"member": "acac", "note": "[Hf with 1 acac] + Hacac → [Hf with 2 acac] + HF. acac is acetylacetonate. Its own record lists a doubt.", "r²SCAN+rVV10": -0.5, "HSE06-D3(BJ)": -0.46, "rev-vdW-DF2": -0.22, "RPBE": 1.15, "ωB97M-V": -0.63}, {"member": "acnac", "note": "[Hf with 1 acnac] + Hacnac → [Hf with 2 acnac] + HF. acnac is 4-iminopent-2-en-2-olate. By a learned potential, the surface with 2 acnac on its Hf atom and 2 F fewer is metastable by about 0.4 eV. Its own record lists a doubt.", "r²SCAN+rVV10": 0.13, "rev-vdW-DF2": 0.36, "RPBE": 1.73, "ωB97M-V": -0.02}, {"member": "dmae", "note": "[Hf with 1 dmae] + Hdmae → [Hf with 2 dmae] + HF. dmae is 2-dimethylaminoethoxide.", "r²SCAN+rVV10": -0.32, "HSE06-D3(BJ)": -0.2, "rev-vdW-DF2": -0.09, "ωB97M-V": -0.42}, {"member": "hfac", "note": "[Hf with 1 hfac] + Hhfac → [Hf with 2 hfac] + HF. hfac is hexafluoroacetylacetonate. By a learned potential, the surface with 2 hfac on its Hf atom and 2 F fewer is metastable by about 0.3 eV. Its own record lists a doubt.", "r²SCAN+rVV10": -0.08, "HSE06-D3(BJ)": 0.13, "rev-vdW-DF2": 0.19, "RPBE": 1.44, "ωB97M-V": -0.16}, {"member": "tfac", "note": "[Hf with 1 tfac] + Htfac → [Hf with 2 tfac] + HF. tfac is trifluoroacetylacetonate.", "r²SCAN+rVV10": -0.36, "HSE06-D3(BJ)": -0.27, "rev-vdW-DF2": -0.05}]}, {"quantity": "the energy for the atom to leave with its ligands, in eV", "methods_and_checks": ["A model of a step in thermal atomic layer etching. Materials and reagents are varied systematically, so this pair needn't be a known or workable etch. Each value is the energy of its equation's right side less the left, so a large positive one is a very unfavourable step. What isn't in square brackets is a gas. Each gas is the one written molecule, though some would condense or form dimers, as those of Al and Ga do strongly. Plane-wave PAW DFT, with no zero-point terms. Learned potentials proposed the structures, r²SCAN+rVV10 converged them, and any other method is a single point on those. RPBE has no dispersion term, so can put a state that dispersion binds, as it does a large adsorbed molecule, far too high. This sort missed our check against the temperatures at which chlorosilanes and TiCl₄ begin to etch fluoride powders, which tests only an order. Over 17 cases, the energy of an atom's whole removal from one flat face in r²SCAN+rVV10 put 28 of 38 like pairs (74%) in the measured order, where the mark was 75% and chance gives 50%. Those cases rest on seven slabs, and no other ligand or sort of surface was tested. With two or more ligands on the atom, one search alone can miss a far lower form. "], "members": [{"member": "Br", "note": "[Hf with 2 Br] → [vacancy] + HfF₂Br₂. By a learned potential, the surface with 2 Br on its Hf atom and 2 F fewer is metastable by about 0.2 eV.", "r²SCAN+rVV10": 3.37, "HSE06-D3(BJ)": 3.06, "rev-vdW-DF2": 2.39, "RPBE": 0.09, "ωB97M-V": 3.49}, {"member": "CF₃COO", "note": "[Hf with 2 CF₃COO] → [vacancy] + HfF₂(CF₃COO)₂.", "r²SCAN+rVV10": 4.83, "HSE06-D3(BJ)": 4.3, "rev-vdW-DF2": 3.56, "RPBE": 0.55, "ωB97M-V": 4.87}, {"member": "CH₃", "note": "[Hf with 2 CH₃] → [vacancy] + HfF₂(CH₃)₂. With 2 CH₃, a form with a ligand on a neighbouring atom may lie lower.", "r²SCAN+rVV10": 3.37, "HSE06-D3(BJ)": 3.0, "rev-vdW-DF2": 2.41, "RPBE": 0.27, "ωB97M-V": 3.47}, {"member": "CH₃COO", "note": "[Hf with 2 CH₃COO] → [vacancy] + HfF₂(CH₃COO)₂.", "r²SCAN+rVV10": 5.06, "HSE06-D3(BJ)": 4.61, "rev-vdW-DF2": 3.85, "RPBE": 0.84, "ωB97M-V": 5.15}, {"member": "Cl", "note": "[Hf with 2 Cl] → [vacancy] + HfF₂Cl₂.", "r²SCAN+rVV10": 3.41, "HSE06-D3(BJ)": 3.06, "rev-vdW-DF2": 2.46, "RPBE": 0.27, "ωB97M-V": 3.52}, {"member": "C₂H₅", "note": "[Hf with 2 C₂H₅] → [vacancy] + HfF₂(C₂H₅)₂. With 2 C₂H₅, a form with a ligand on a neighbouring atom may lie lower.", "r²SCAN+rVV10": 3.54, "HSE06-D3(BJ)": 3.07, "rev-vdW-DF2": 2.43, "ωB97M-V": 3.6}, {"member": "H", "note": "[Hf with 2 H] → [vacancy] + HfH₂F₂. With 2 H, a form with a ligand on a neighbouring atom may lie lower. With 2 H, 1 H lies under the surface, and no way there was calculated. So that state's energy isn't that of binding on top.", "r²SCAN+rVV10": 3.6, "HSE06-D3(BJ)": 3.31, "rev-vdW-DF2": 2.82, "RPBE": 1.16, "ωB97M-V": 3.57}, {"member": "HCOO", "note": "[Hf with 2 HCOO] → [vacancy] + HfF₂(HCOO)₂.", "r²SCAN+rVV10": 4.86, "HSE06-D3(BJ)": 4.39, "rev-vdW-DF2": 3.65, "RPBE": 0.87, "ωB97M-V": 4.92}, {"member": "I", "note": "[Hf with 2 I] → [vacancy] + HfF₂I₂.", "r²SCAN+rVV10": 3.43, "HSE06-D3(BJ)": 3.16, "rev-vdW-DF2": 2.41, "RPBE": -0.14, "ωB97M-V": 3.57}, {"member": "Me₂amd", "note": "[Hf with 2 Me₂amd] → [vacancy] + HfF₂(Me₂amd)₂. By a learned potential, the surface with 2 Me₂amd on its Hf atom and 2 F fewer is metastable by about 0.4 eV.", "r²SCAN+rVV10": 4.74, "HSE06-D3(BJ)": 4.1, "rev-vdW-DF2": 3.35, "RPBE": -0.7, "ωB97M-V": 4.76}, {"member": "NH₂", "note": "[Hf with 2 NH₂] → [vacancy] + HfF₂(NH₂)₂.", "r²SCAN+rVV10": 4.46, "HSE06-D3(BJ)": 4.12, "rev-vdW-DF2": 3.53, "RPBE": 1.45, "ωB97M-V": 4.51}, {"member": "NMe₂", "note": "[Hf with 2 NMe₂] → [vacancy] + HfF₂(NMe₂)₂. By a learned potential, the surface with 2 NMe₂ on its Hf atom and 2 F fewer is metastable by about 0.3 eV.", "r²SCAN+rVV10": 4.23, "HSE06-D3(BJ)": 3.75, "rev-vdW-DF2": 3.15, "RPBE": 0.29, "ωB97M-V": 4.32}, {"member": "OCH₃", "note": "[Hf with 2 OCH₃] → [vacancy] + HfF₂(OCH₃)₂.", "r²SCAN+rVV10": 4.25, "HSE06-D3(BJ)": 3.8, "rev-vdW-DF2": 3.29, "RPBE": 1.04, "ωB97M-V": 4.29}, {"member": "OH", "note": "[Hf with 2 OH] → [vacancy] + HfF₂(OH)₂.", "r²SCAN+rVV10": 4.19, "HSE06-D3(BJ)": 3.78, "rev-vdW-DF2": 3.24, "ωB97M-V": 4.21}, {"member": "OiPr", "note": "[Hf with 2 OiPr] → [vacancy] + HfF₂(OiPr)₂.", "r²SCAN+rVV10": 4.46, "HSE06-D3(BJ)": 3.99, "rev-vdW-DF2": 3.41, "RPBE": 0.61, "ωB97M-V": 4.5}, {"member": "SCH₃", "note": "[Hf with 2 SCH₃] → [vacancy] + HfF₂(SCH₃)₂. By a learned potential, the surface with 2 SCH₃ on its Hf atom and 2 F fewer is metastable by about 0.3 eV.", "r²SCAN+rVV10": 4.2, "HSE06-D3(BJ)": 3.91, "rev-vdW-DF2": 3.21, "ωB97M-V": 4.25}, {"member": "acac", "note": "[Hf with 2 acac] → [vacancy] + HfF₂(acac)₂. Its own record lists a doubt.", "r²SCAN+rVV10": 4.82, "HSE06-D3(BJ)": 4.36, "rev-vdW-DF2": 3.55, "RPBE": -0.08, "ωB97M-V": 4.91}, {"member": "acnac", "note": "[Hf with 2 acnac] → [vacancy] + HfF₂(acnac)₂. By a learned potential, the surface with 2 acnac on its Hf atom and 2 F fewer is metastable by about 0.4 eV. Its own record lists a doubt.", "r²SCAN+rVV10": 4.43, "HSE06-D3(BJ)": 3.97, "rev-vdW-DF2": 3.21, "ωB97M-V": 4.58}, {"member": "dmae", "note": "[Hf with 2 dmae] → [vacancy] + HfF₂(dmae)₂.", "r²SCAN+rVV10": 4.77, "HSE06-D3(BJ)": 4.29, "rev-vdW-DF2": 3.58, "ωB97M-V": 4.9}, {"member": "hfac", "note": "[Hf with 2 hfac] → [vacancy] + HfF₂(hfac)₂. By a learned potential, the surface with 2 hfac on its Hf atom and 2 F fewer is metastable by about 0.3 eV. Its own record lists a doubt.", "r²SCAN+rVV10": 4.02, "rev-vdW-DF2": 2.69, "RPBE": -0.87, "ωB97M-V": 4.08}, {"member": "tfac", "note": "[Hf with 2 tfac] → [vacancy] + HfF₂(tfac)₂.", "r²SCAN+rVV10": 4.46, "HSE06-D3(BJ)": 3.91, "rev-vdW-DF2": 3.13, "ωB97M-V": 4.55}]}, {"quantity": "the energy of the whole removal from this site, in eV", "methods_and_checks": ["A model of a step in thermal atomic layer etching. Materials and reagents are varied systematically, so this pair needn't be a known or workable etch. Each value is the energy of its equation's right side less the left, so a large positive one is a very unfavourable step. What isn't in square brackets is a gas. Each gas is the one written molecule, though some would condense or form dimers, as those of Al and Ga do strongly. Plane-wave PAW DFT, with no zero-point terms. Learned potentials proposed the structures, r²SCAN+rVV10 converged them, and any other method is a single point on those. RPBE has no dispersion term, so can put a state that dispersion binds, as it does a large adsorbed molecule, far too high. This sort missed our check against the temperatures at which chlorosilanes and TiCl₄ begin to etch fluoride powders, which tests only an order. Over 17 cases, the energy of an atom's whole removal from one flat face in r²SCAN+rVV10 put 28 of 38 like pairs (74%) in the measured order, where the mark was 75% and chance gives 50%. Those cases rest on seven slabs, and no other ligand or sort of surface was tested. With two or more ligands on the atom, one search alone can miss a far lower form. "], "members": [{"member": "Br", "note": "[surface] + 2 HBr → [vacancy] + HfF₂Br₂ + 2 HF.", "r²SCAN+rVV10": 4.01, "HSE06-D3(BJ)": 3.44, "rev-vdW-DF2": 3.13, "ωB97M-V": 4.05}, {"member": "CF₃COO", "note": "[surface] + 2 CF₃COOH → [vacancy] + HfF₂(CF₃COO)₂ + 2 HF.", "r²SCAN+rVV10": 4.01, "HSE06-D3(BJ)": 3.64, "rev-vdW-DF2": 3.2, "RPBE": 1.65, "ωB97M-V": 3.99}, {"member": "CH₃", "note": "[surface] + 2 CH₄ → [vacancy] + HfF₂(CH₃)₂ + 2 HF.", "r²SCAN+rVV10": 8.35, "HSE06-D3(BJ)": 7.67, "rev-vdW-DF2": 7.26, "RPBE": 5.35, "ωB97M-V": 8.24}, {"member": "CH₃COO", "note": "[surface] + 2 CH₃COOH → [vacancy] + HfF₂(CH₃COO)₂ + 2 HF.", "r²SCAN+rVV10": 3.72, "rev-vdW-DF2": 2.91, "RPBE": 1.4, "ωB97M-V": 3.69}, {"member": "Cl", "note": "[surface] + 2 HCl → [vacancy] + HfF₂Cl₂ + 2 HF.", "r²SCAN+rVV10": 4.01, "HSE06-D3(BJ)": 3.48, "rev-vdW-DF2": 3.11, "RPBE": 1.24, "ωB97M-V": 4.05}, {"member": "C₂H₅", "note": "[surface] + 2 C₂H₆ → [vacancy] + HfF₂(C₂H₅)₂ + 2 HF.", "r²SCAN+rVV10": 8.5, "HSE06-D3(BJ)": 7.85, "rev-vdW-DF2": 7.41, "RPBE": 5.63, "ωB97M-V": 8.43}, {"member": "H", "note": "[surface] + 2 H₂ → [vacancy] + HfH₂F₂ + 2 HF.", "r²SCAN+rVV10": 8.15, "HSE06-D3(BJ)": 7.33, "rev-vdW-DF2": 7.07, "RPBE": 4.97, "ωB97M-V": 7.88}, {"member": "HCOO", "note": "[surface] + 2 HCOOH → [vacancy] + HfF₂(HCOO)₂ + 2 HF.", "r²SCAN+rVV10": 3.94, "HSE06-D3(BJ)": 3.57, "rev-vdW-DF2": 3.14, "RPBE": 1.59, "ωB97M-V": 3.9}, {"member": "I", "note": "[surface] + 2 HI → [vacancy] + HfF₂I₂ + 2 HF.", "r²SCAN+rVV10": 4.29, "HSE06-D3(BJ)": 3.67, "rev-vdW-DF2": 3.42, "RPBE": 1.52, "ωB97M-V": 4.35}, {"member": "Me₂amd", "note": "[surface] + 2 H(Me₂amd) → [vacancy] + HfF₂(Me₂amd)₂ + 2 HF.", "r²SCAN+rVV10": 4.29, "HSE06-D3(BJ)": 3.75, "rev-vdW-DF2": 3.4, "RPBE": 2.03, "ωB97M-V": 4.21}, {"member": "NH₂", "note": "[surface] + 2 NH₃ → [vacancy] + HfF₂(NH₂)₂ + 2 HF.", "r²SCAN+rVV10": 6.06, "HSE06-D3(BJ)": 5.48, "rev-vdW-DF2": 5.02, "RPBE": 3.21, "ωB97M-V": 6.0}, {"member": "NMe₂", "note": "[surface] + 2 HNMe₂ → [vacancy] + HfF₂(NMe₂)₂ + 2 HF.", "r²SCAN+rVV10": 5.9, "HSE06-D3(BJ)": 5.36, "rev-vdW-DF2": 4.85, "RPBE": 3.24, "ωB97M-V": 5.93}, {"member": "OCH₃", "note": "[surface] + 2 CH₃OH → [vacancy] + HfF₂(OCH₃)₂ + 2 HF.", "r²SCAN+rVV10": 4.45, "HSE06-D3(BJ)": 3.94, "rev-vdW-DF2": 3.44, "RPBE": 1.72, "ωB97M-V": 4.44}, {"member": "OH", "note": "[surface] + 2 H₂O → [vacancy] + HfF₂(OH)₂ + 2 HF.", "r²SCAN+rVV10": 4.68, "HSE06-D3(BJ)": 4.18, "rev-vdW-DF2": 3.69, "RPBE": 1.92, "ωB97M-V": 4.63}, {"member": "OiPr", "note": "[surface] + 2 iPrOH → [vacancy] + HfF₂(OiPr)₂ + 2 HF.", "r²SCAN+rVV10": 4.4, "HSE06-D3(BJ)": 3.85, "rev-vdW-DF2": 3.39, "RPBE": 1.74, "ωB97M-V": 4.37}, {"member": "SCH₃", "note": "[surface] + 2 CH₃SH → [vacancy] + HfF₂(SCH₃)₂ + 2 HF.", "r²SCAN+rVV10": 5.48, "HSE06-D3(BJ)": 4.91, "rev-vdW-DF2": 4.53, "RPBE": 2.79, "ωB97M-V": 5.56}, {"member": "acac", "note": "[surface] + 2 Hacac → [vacancy] + HfF₂(acac)₂ + 2 HF. Its own record lists a doubt.", "r²SCAN+rVV10": 3.07, "HSE06-D3(BJ)": 2.67, "rev-vdW-DF2": 2.34, "RPBE": 0.99, "ωB97M-V": 2.93}, {"member": "acnac", "note": "[surface] + 2 Hacnac → [vacancy] + HfF₂(acnac)₂ + 2 HF. Its own record lists a doubt.", "r²SCAN+rVV10": 3.39, "HSE06-D3(BJ)": 2.97, "rev-vdW-DF2": 2.64, "ωB97M-V": 3.3}, {"member": "dmae", "note": "[surface] + 2 Hdmae → [vacancy] + HfF₂(dmae)₂ + 2 HF.", "r²SCAN+rVV10": 3.25, "HSE06-D3(BJ)": 2.95, "rev-vdW-DF2": 2.48, "RPBE": 1.49, "ωB97M-V": 3.21}, {"member": "hfac", "note": "[surface] + 2 Hhfac → [vacancy] + HfF₂(hfac)₂ + 2 HF. Its own record lists a doubt.", "r²SCAN+rVV10": 3.12, "HSE06-D3(BJ)": 2.78, "rev-vdW-DF2": 2.4, "RPBE": 1.13, "ωB97M-V": 3.05}, {"member": "tfac", "note": "[surface] + 2 Htfac → [vacancy] + HfF₂(tfac)₂ + 2 HF.", "r²SCAN+rVV10": 3.1, "HSE06-D3(BJ)": 2.74, "rev-vdW-DF2": 2.38, "RPBE": 1.12, "ωB97M-V": 2.97}]}, {"quantity": "the energy of the whole removal from the bulk crystal, in eV", "methods_and_checks": ["A model of a step in thermal atomic layer etching. Materials and reagents are varied systematically, so this pair needn't be a known or workable etch. Each value is the energy of its equation's right side less the left, so a large positive one is a very unfavourable step. What isn't in square brackets is a gas. Each gas is the one written molecule, though some would condense or form dimers, as those of Al and Ga do strongly. Plane-wave PAW DFT, with no zero-point terms. Learned potentials proposed the structures, r²SCAN+rVV10 converged them, and any other method is a single point on those. RPBE has no dispersion term, so can put a state that dispersion binds, as it does a large adsorbed molecule, far too high. This sort missed our check against the temperatures at which chlorosilanes and TiCl₄ begin to etch fluoride powders, which tests only an order. Over 17 cases, the energy of an atom's whole removal from one flat face in r²SCAN+rVV10 put 28 of 38 like pairs (74%) in the measured order, where the mark was 75% and chance gives 50%. Those cases rest on seven slabs, and no other ligand or sort of surface was tested. With two or more ligands on the atom, one search alone can miss a far lower form. "], "members": [{"member": "Br", "note": "[Hf's share of the crystal] + 2 HBr → HfF₂Br₂ + 2 HF.", "r²SCAN+rVV10": 3.09, "HSE06-D3(BJ)": 2.6, "rev-vdW-DF2": 2.42, "RPBE": 0.93, "ωB97M-V": 3.14}, {"member": "CF₃COO", "note": "[Hf's share of the crystal] + 2 CF₃COOH → HfF₂(CF₃COO)₂ + 2 HF.", "r²SCAN+rVV10": 3.09, "HSE06-D3(BJ)": 2.79, "rev-vdW-DF2": 2.48, "RPBE": 1.33, "ωB97M-V": 3.08}, {"member": "CH₃", "note": "[Hf's share of the crystal] + 2 CH₄ → HfF₂(CH₃)₂ + 2 HF.", "r²SCAN+rVV10": 7.43, "HSE06-D3(BJ)": 6.83, "rev-vdW-DF2": 6.55, "RPBE": 5.03, "ωB97M-V": 7.33}, {"member": "CH₃COO", "note": "[Hf's share of the crystal] + 2 CH₃COOH → HfF₂(CH₃COO)₂ + 2 HF.", "r²SCAN+rVV10": 2.79, "HSE06-D3(BJ)": 2.49, "rev-vdW-DF2": 2.2, "RPBE": 1.08, "ωB97M-V": 2.78}, {"member": "Cl", "note": "[Hf's share of the crystal] + 2 HCl → HfF₂Cl₂ + 2 HF.", "r²SCAN+rVV10": 3.09, "HSE06-D3(BJ)": 2.63, "rev-vdW-DF2": 2.39, "RPBE": 0.91, "ωB97M-V": 3.14}, {"member": "C₂H₅", "note": "[Hf's share of the crystal] + 2 C₂H₆ → HfF₂(C₂H₅)₂ + 2 HF.", "r²SCAN+rVV10": 7.58, "HSE06-D3(BJ)": 7.0, "rev-vdW-DF2": 6.69, "RPBE": 5.31, "ωB97M-V": 7.52}, {"member": "H", "note": "[Hf's share of the crystal] + 2 H₂ → HfH₂F₂ + 2 HF.", "r²SCAN+rVV10": 7.23, "HSE06-D3(BJ)": 6.48, "rev-vdW-DF2": 6.35, "RPBE": 4.65, "ωB97M-V": 6.97}, {"member": "HCOO", "note": "[Hf's share of the crystal] + 2 HCOOH → HfF₂(HCOO)₂ + 2 HF.", "r²SCAN+rVV10": 3.01, "HSE06-D3(BJ)": 2.72, "rev-vdW-DF2": 2.42, "RPBE": 1.27, "ωB97M-V": 2.99}, {"member": "I", "note": "[Hf's share of the crystal] + 2 HI → HfF₂I₂ + 2 HF.", "r²SCAN+rVV10": 3.37, "HSE06-D3(BJ)": 2.83, "rev-vdW-DF2": 2.7, "RPBE": 1.2, "ωB97M-V": 3.43}, {"member": "Me₂amd", "note": "[Hf's share of the crystal] + 2 H(Me₂amd) → HfF₂(Me₂amd)₂ + 2 HF.", "r²SCAN+rVV10": 3.37, "HSE06-D3(BJ)": 2.91, "rev-vdW-DF2": 2.69, "RPBE": 1.71, "ωB97M-V": 3.3}, {"member": "NH₂", "note": "[Hf's share of the crystal] + 2 NH₃ → HfF₂(NH₂)₂ + 2 HF.", "r²SCAN+rVV10": 5.14, "HSE06-D3(BJ)": 4.64, "rev-vdW-DF2": 4.3, "RPBE": 2.89, "ωB97M-V": 5.08}, {"member": "NMe₂", "note": "[Hf's share of the crystal] + 2 HNMe₂ → HfF₂(NMe₂)₂ + 2 HF.", "r²SCAN+rVV10": 4.98, "HSE06-D3(BJ)": 4.52, "rev-vdW-DF2": 4.14, "RPBE": 2.92, "ωB97M-V": 5.02}, {"member": "OCH₃", "note": "[Hf's share of the crystal] + 2 CH₃OH → HfF₂(OCH₃)₂ + 2 HF.", "r²SCAN+rVV10": 3.53, "HSE06-D3(BJ)": 3.1, "rev-vdW-DF2": 2.73, "RPBE": 1.4, "ωB97M-V": 3.52}, {"member": "OH", "note": "[Hf's share of the crystal] + 2 H₂O → HfF₂(OH)₂ + 2 HF.", "r²SCAN+rVV10": 3.76, "HSE06-D3(BJ)": 3.34, "rev-vdW-DF2": 2.98, "RPBE": 1.6, "ωB97M-V": 3.72}, {"member": "OiPr", "note": "[Hf's share of the crystal] + 2 iPrOH → HfF₂(OiPr)₂ + 2 HF.", "r²SCAN+rVV10": 3.48, "HSE06-D3(BJ)": 3.01, "rev-vdW-DF2": 2.67, "RPBE": 1.42, "ωB97M-V": 3.45}, {"member": "SCH₃", "note": "[Hf's share of the crystal] + 2 CH₃SH → HfF₂(SCH₃)₂ + 2 HF.", "r²SCAN+rVV10": 4.56, "HSE06-D3(BJ)": 4.06, "rev-vdW-DF2": 3.82, "RPBE": 2.47, "ωB97M-V": 4.65}, {"member": "acac", "note": "[Hf's share of the crystal] + 2 Hacac → HfF₂(acac)₂ + 2 HF. Its own record lists a doubt.", "r²SCAN+rVV10": 2.15, "HSE06-D3(BJ)": 1.83, "rev-vdW-DF2": 1.63, "RPBE": 0.67, "ωB97M-V": 2.01}, {"member": "acnac", "note": "[Hf's share of the crystal] + 2 Hacnac → HfF₂(acnac)₂ + 2 HF. Its own record lists a doubt.", "r²SCAN+rVV10": 2.47, "HSE06-D3(BJ)": 2.12, "rev-vdW-DF2": 1.93, "RPBE": 0.96, "ωB97M-V": 2.39}, {"member": "dmae", "note": "[Hf's share of the crystal] + 2 Hdmae → HfF₂(dmae)₂ + 2 HF.", "r²SCAN+rVV10": 2.33, "HSE06-D3(BJ)": 2.1, "rev-vdW-DF2": 1.77, "RPBE": 1.17, "ωB97M-V": 2.29}, {"member": "hfac", "note": "[Hf's share of the crystal] + 2 Hhfac → HfF₂(hfac)₂ + 2 HF. Its own record lists a doubt.", "r²SCAN+rVV10": 2.2, "HSE06-D3(BJ)": 1.94, "rev-vdW-DF2": 1.68, "RPBE": 0.81, "ωB97M-V": 2.14}, {"member": "tfac", "note": "[Hf's share of the crystal] + 2 Htfac → HfF₂(tfac)₂ + 2 HF.", "r²SCAN+rVV10": 2.18, "HSE06-D3(BJ)": 1.9, "rev-vdW-DF2": 1.67, "RPBE": 0.8, "ωB97M-V": 2.05}], "agreement": {"margin": 0.03, "all methods but RPBE": {"on_each_member's_sign": {"agree": 21, "disagree": 0}, "on_each_pair's_order": {"agree": 198, "disagree": 5, "too_close_to_tell": 7}}, "all methods": {"on_each_member's_sign": {"agree": 21, "disagree": 0}, "on_each_pair's_order": {"agree": 184, "disagree": 17, "too_close_to_tell": 9}}, "HSE06-D3(BJ) against r²SCAN+rVV10": {"on_each_member's_sign": {"agree": 21, "disagree": 0}, "on_each_pair's_order": {"agree": 201, "disagree": 2, "too_close_to_tell": 7}, "mean_difference": -0.428, "mean_absolute_difference_as_percent_of_the_mean_size": 11.1, "mean_absolute_difference_in_changes_between_members_as_percent_of_their_mean_size": 8.3}, "rev-vdW-DF2 against r²SCAN+rVV10": {"on_each_member's_sign": {"agree": 21, "disagree": 0}, "on_each_pair's_order": {"agree": 199, "disagree": 0, "too_close_to_tell": 11}, "mean_difference": -0.696, "mean_absolute_difference_as_percent_of_the_mean_size": 18.1, "mean_absolute_difference_in_changes_between_members_as_percent_of_their_mean_size": 8.6}, "ωB97M-V against r²SCAN+rVV10": {"on_each_member's_sign": {"agree": 21, "disagree": 0}, "on_each_pair's_order": {"agree": 203, "disagree": 0, "too_close_to_tell": 7}, "mean_difference": -0.0395, "mean_absolute_difference_as_percent_of_the_mean_size": 1.7, "mean_absolute_difference_in_changes_between_members_as_percent_of_their_mean_size": 4.8}, "RPBE against r²SCAN+rVV10": {"on_each_member's_sign": {"agree": 21, "disagree": 0}, "on_each_pair's_order": {"agree": 186, "disagree": 14, "too_close_to_tell": 10}, "mean_difference": -1.92, "mean_absolute_difference_as_percent_of_the_mean_size": 49.9, "mean_absolute_difference_in_changes_between_members_as_percent_of_their_mean_size": 24.2}}}]}